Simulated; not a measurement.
{"formula": "CsHg", "space_group": "P-1", "property": "electric field gradients and quadrupole couplings", "method": {"name": "r²SCAN", "program": "dft", "known_error": "These runs use's own PAW data, which differ from the ground state's."}, "notes": ["The gradients are for atoms at rest. Vzz is the tensor's principal value of largest size. A coupling is the size of eQVzz/h, for the isotope's tabulated quadrupole moment Q (Stone, IAEA, INDC(NDS)-0833, 2021). A site's number counts its element's sites in the structure's order.", "Spin–orbit coupling is left out, which can move the gradients at and beside Hg. In our tests it moved some heavy elements' by next to nothing, and Bi's in Bi₂Se₃ by over half."], "caution": "Some of these results are doubtful; see the notes after them.", "structure": {"cell": {"a": 7.294, "b": 7.6, "c": 7.683, "alpha": 107.99, "beta": 103.9, "gamma": 91.89}, "sites": [["Cs", "2i", 0.1894, 0.2862, 0.1375], ["Cs", "2i", 0.2573, 0.8401, 0.5538], ["Hg", "2i", 0.3128, 0.3953, 0.7139], ["Hg", "2i", 0.3632, 0.743, 0.0545]], "relaxed_in": "r²SCAN", "starting_structure": "a calculated one from the Materials Project"}, "values": {"sites": {"Cs1": {"Vzz_1e21_V_per_m2": 4.31, "asymmetry": 0.83, "isotope": "133Cs", "quadrupole_coupling_size_MHz": 0.357, "highest_NQR_line_MHz": 0.071}, "Cs2": {"Vzz_1e21_V_per_m2": 4.74, "asymmetry": 0.62, "isotope": "133Cs", "quadrupole_coupling_size_MHz": 0.393, "highest_NQR_line_MHz": 0.081}, "Hg1": {"Vzz_1e21_V_per_m2": 18.2, "asymmetry": 0.69, "Vzz_axis": "at 78° to its shortest bond (to Hg)", "isotope": "201Hg", "quadrupole_coupling_size_MHz": 170, "highest_NQR_line_MHz": 91.8}, "Hg2": {"Vzz_1e21_V_per_m2": 18.1, "asymmetry": 0.58, "Vzz_axis": "at 88° to its shortest bond (to Hg)", "isotope": "201Hg", "quadrupole_coupling_size_MHz": 170, "highest_NQR_line_MHz": 89.4}}}, "ground_state": {"method": "r²SCAN", "program": "dft", "energy_above_hull_meV_per_atom": 0, "magnetic_order": "none"}, "notes_on_the_results": {"notes": ["At Cs1 and Cs2, a coarser mesh of k-points may change the gradient by up to a quarter, or by 0.04 × 10²¹ V/m² where it is small.", "We haven't compared a gradient at Hg1 and Hg2 with measurement, so the known error doesn't cover it.", "Where the asymmetry is near 1, Vzz's sign and axis say little."]}, "run_times": {"this_property": ["r²SCAN single point with electric field gradients (8 atoms, 1,056 k-points): 95 s on 16 vCPUs (Intel Xeon).", "r²SCAN single point with electric field gradients on a coarser k-mesh as a check (8 atoms, 490 k-points): 47 s on 16 vCPUs (Intel Xeon).", "Together these used 38 vCPU-minutes."]}}